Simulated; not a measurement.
{"formula": "Ba2HfSe2S2", "space_group": "I4/mmm", "property": "electronic permittivity and Born charges", "method": {"name": "HSE06 perturbation theory, with the ions held, on the structure from r²SCAN+rVV10", "program": "dft", "known_error": "In our tests of HSE06 on 19 crystals without moments, the electronic permittivity was typically 2% from the measured one, and at worst 35% too low."}, "notes": ["The indices and the reflectance, at normal incidence, hold well below the gap and above the vibrations, and the polarisability is by Clausius and Mossotti's relation. A single permittivity is a mean over directions, and the single index and the reflectance follow from the mean electronic permittivity. The principal indices are listed lowest first, and the birefringence is their spread.", "Tensors have x along a and y in the plane of a and b, and a Born tensor is that of the atom at its site's listed position, with a row for each direction of the field.", "The structure's stability wasn't tested in HSE06.", "The values leave out spin–orbit coupling.", "The remaining notes are on the crystal's structure and ground state.", "With spin–orbit coupling a gap in r²SCAN+rVV10 is usually too narrow, so it needn't be nearer the real one than the gap without."], "caution": "Some of these results are doubtful; see the notes after them.", "structure": {"cell": {"a": 4.939, "c": 16.352}, "sites": [["Ba", "4e", 0, 0, 0.3611], ["Hf", "2a", 0, 0, 0], ["Se", "4e", 0, 0, 0.1644], ["S", "4c", 0, 0.5, 0]], "relaxed_in": "r²SCAN+rVV10", "starting_structure": "a calculated one from the Alexandria database"}, "values": {"electronic_permittivity": 6.31, "refractive_index": 2.51, "principal_refractive_indices": [2.475, 2.532, 2.532], "birefringence": 0.057, "reflectance_below_the_gap": 0.185, "electronic_polarisability_Å3_per_formula_unit": 30.4, "electronic_permittivity_tensor": [[6.41, 0, 0], [0, 6.41, 0], [0, 0, 6.13]], "born_charges_e": [{"site": "Ba", "mean": 2.69, "tensor": [[2.62, 0, 0], [0, 2.62, 0], [0, 0, 2.83]]}, {"site": "Hf", "mean": 6.69, "tensor": [[7.39, 0, 0], [0, 7.39, 0], [0, 0, 5.28]]}, {"site": "Se", "mean": -2.78, "tensor": [[-2.26, 0, 0], [0, -2.26, 0], [0, 0, -3.82]]}, {"site": "S", "mean": -3.25, "tensor": [[-2.14, 0, 0], [0, -5.96, 0], [0, 0, -1.65]]}]}, "ground_state": {"method": "r²SCAN+rVV10", "program": "dft", "energy_above_hull_meV_per_atom": 0, "magnetic_order": "none"}, "notes_on_the_results": {"notes": ["Where the gap without exact exchange is narrow or closed, as it is here, HSE06's electronic permittivity can be far off.", "The remaining notes are on the crystal's structure and ground state.", "At its size, the gap in r²SCAN+rVV10 is typically 20 to 40% too narrow, by our tests, and can be under half the real one."]}, "run_times": {"this_property": ["HSE06 single point (7 atoms, 75 k-points): 14 s on 16 vCPUs (AMD EPYC).", "HSE06 DFPT permittivity and Born charges with their ground state (7 atoms, 75 k-points, 144-point k-mesh for the field's response in a reduced basis, 1,152-point k-mesh for the sum of the electric susceptibility, 3×3×3 k-mesh for the exact exchange in that response): 12 min on 32 vCPUs (AMD EPYC).", "Together these used 6.7 vCPU-hours."]}}